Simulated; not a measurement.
{"layers_of": "C6H6", "formula": "C6H6", "series": "Only the coverage changes.", "abbreviations": {"C6H6": "benzene, C6H6"}, "face": "Mo(321)", "about": "Part of a network of reactions for the thermal atomic layer deposition of Mo on itself. The slab was cut from the crystal at rev-vdW-DF2's lattice (a = 3.149 Å), and is 8.2 Å thick, with its lowest 45% of atoms held. It has narrow (110) terraces, between close-packed steps. In rev-vdW-DF2's tests of this slab with Cl, CO and an adatom, a finer k-mesh than the energies' moved an energy of adsorption by up to 0.02 eV (0.9%), a wider cell (where the site was the same) by 0.010 eV (0.5%), and more held layers by 0.007 eV (0.4%), where the percentages are of those energies' mean size.", "method": "Plane-wave PAW DFT in our DFT code. rev-vdW-DF2 made the structures and vibrations, from starts that learned potentials proposed, and r²SCAN+rVV10, optB88-vdW and RPBE are single points on those structures. optB88-vdW is close kin to rev-vdW-DF2, so their agreement shows little. RPBE has no dispersion, so it binds large fragments too weakly, to the slab and to each other. A star marks what is adsorbed. Energies are electronic, with no zero-point energy unless they say so. PET-MAD ran with D3 dispersion. The slab is Mo66, with its lowest 30 atoms held, in a cell of 1.11 nm² by 25 Å, with a dipole correction. Its k-mesh is 2×2 shifted for structures and 3×3 for energies, which are extrapolated from a Gaussian smearing of 0.2 eV. Each energy had a search for lower electronic states. rev-vdW-DF2's also tested for a magnet, and the other methods have spin only where it found one. Each layer is the lowest that was found with every copy whole and touching the slab, and with no atom of the slab over about 1.8 Å from its site. It has to repeat with the cell, so an order that doesn't fit is missed. Copies may not come within bonding distance, of about 1.25 single bonds, except by metal, Si or B atoms, or as bare P. Nothing here tests a layer against breaking up, or against a compound of the film. The cell holds only a few copies, and some counts can't pack evenly in it. So where the binding jumps, and by how much, depends on the cell as well as on the ligand. ", "known_errors": ["Against 9 binding energies of H, O and small molecules on Ru, Rh and Ir, derived from measurements, the mean absolute error was 0.33 eV (29% of the mean size) in rev-vdW-DF2, 0.49 (43%) in r²SCAN+rVV10, 0.33 (29%) in optB88-vdW and 0.29 (25%) in RPBE. In rev-vdW-DF2, all of them were too strong. RPBE's error is mostly that of NH₃ and two alkanes, which it binds too weakly or not at all. In rev-vdW-DF2, 7 differences between them of over 0.2 eV (0.61 on average) were 25% off, and 100% had the right sign. So rev-vdW-DF2 missed our pass mark (0.2 eV and 25%, with differences under 50% off and 85% right in sign). Trends between faces are barely tested. No measured case had a halogen, a precursor or a large ligand, or was on Mo or a compound.", "Against the 7 densest layers seen in vacuum on Ru and Rh, the mean absolute error was 0.10 of a layer (17% of the mean size) in rev-vdW-DF2, 0.14 (23%) in r²SCAN+rVV10, 0.10 (17%) in optB88-vdW and 0.08 (14%) in RPBE. Ours end where one more molecule binds by under 30 kT, partly at assumed temperatures, and Cl's and Br's were 56% and 31% too dense in rev-vdW-DF2, though slow sticking may limit the measured ones. Against 2 measured falls of binding with coverage on Ru, the mean absolute error was 0.18 eV (41% of the mean size) in rev-vdW-DF2, 0.15 (34%) in r²SCAN+rVV10, 0.18 (40%) in optB88-vdW and 0.07 (16%) in RPBE. So rev-vdW-DF2 met our pass mark (20% in the layers, and 0.2 eV and 50% in the falls). No measured case was of a large ligand, or on Mo or a compound.", "For 42 random fragments and faces, a search twice as long from another seed differed by 0.010 eV a copy on average over 216 counts (4% of their mean change with coverage), and 0.24 at worst, where no atom of the slab had moved by over 0.8 Å. Where one had, it was 0.037 eV a copy on average over 69 counts (11% of their mean change with coverage), and 0.23 at worst.", "In 54 random cases with no spin in the narrower cells, VASP's r²SCAN+rVV10 gave the changes in a copy's mean energy with coverage within 0.011 eV of this program's on average (2.4% of their mean size), and 0.05 eV at worst."], "search": "At each count the learned potential PET-MAD began 64 to 96 relaxations, of ordered and random arrangements and of changes to the lowest. Another learned potential also ranked the lowest, with short anneals. DFT relaxed up to 5 of each count, and a lower one may exist.", "reaction": "C6H6(g) → C6H6*", "how_to_read": "A further copy's energy is the mean for those added since the row before. Structures have z from the clean slab's highest atom, and leave out H. Distances between copies leave out H.", "clean_face_in_rev-vdW-DF2": {"sides_Å": [[9.96, 0.0], [-1.99, 11.18]], "repeats_of_its_smallest_cell": 6, "work_function_eV": 4.45, "highest_atoms_Å": "Mo 5.02 -0.02 -2.32; Mo 5.02 9.29 -2.31; Mo 3.02 1.84 -2.32; Mo 7.01 7.43 -2.32; Mo -0.96 5.56 -2.31; Mo 1.03 3.70 -2.32; Mo 6.00 2.38 -1.45; Mo 7.99 0.52 -1.45; Mo 4.01 4.24 -1.45; Mo 7.99 9.83 -1.45; Mo 0.03 7.97 -1.45; Mo 2.02 6.10 -1.45; Mo 0.97 10.40 -0.74; Mo 2.96 8.54 -0.74; Mo 0.97 1.08 -0.74; Mo 4.95 6.67 -0.74; Mo 6.94 4.81 -0.74; Mo 8.93 2.95 -0.74; Mo 3.97 10.88 0.00; Mo 5.96 9.02 0.00; Mo 3.96 1.57 0.00; Mo 7.95 7.16 0.00; Mo -0.02 5.30 0.00; Mo 1.97 3.43 0.00"}, "layers": [{"copies": 1, "per_nm²": 0.9, "each_further_copy_eV": {"rev-vdW-DF2": -2.47, "r²SCAN+rVV10": -2.82, "optB88-vdW": -2.26, "RPBE": -0.96, "range": "1.86 eV, 87% of their mean size (0.56 eV without RPBE)", "signs": "agree"}, "in_rev-vdW-DF2": {"copies_by_their_bonds": {"C to 1 Mo (×2); C to 2 Mo (×4)": 1}, "bonds_to_the_slab_Å": {"C–Mo": "2.22 to 2.68"}, "mean_bader_charge_e": -1.07, "work_function_eV": 3.94, "largest_move_of_a_slab_atom_Å": 0.18, "structure_Å": "C 0.89 1.18 1.65; C 2.10 1.97 1.88; C 1.99 3.36 2.24; C 0.78 4.08 1.98; C -0.47 3.35 1.62; C -0.36 1.88 1.42"}}, {"copies": 2, "per_nm²": 1.8, "each_further_copy_eV": {"rev-vdW-DF2": -2.4, "r²SCAN+rVV10": -2.72, "optB88-vdW": -2.24, "RPBE": -0.89, "range": "1.83 eV, 89% of their mean size (0.48 eV without RPBE)", "signs": "agree"}, "mean_of_all_copies_eV": {"rev-vdW-DF2": -2.44, "r²SCAN+rVV10": -2.77, "optB88-vdW": -2.25, "RPBE": -0.92}, "in_rev-vdW-DF2": {"copies_by_their_bonds": {"C to 1 Mo (×2); C to 2 Mo (×4)": 1, "C to 1 Mo (×3); C to 2 Mo (×3)": 1}, "bonds_to_the_slab_Å": {"C–Mo": "2.19 to 2.68"}, "to_the_nearest_other_copy_Å": "4.21", "mean_bader_charge_e": -1.06, "work_function_eV": 3.62, "largest_move_of_a_slab_atom_Å": 0.17, "structure_Å": "C 0.89 1.19 1.65; C 2.09 1.99 1.88; C 1.98 3.38 2.24; C 0.75 4.09 2.00; C -0.48 3.36 1.62; C -0.37 1.89 1.42; C 5.32 8.47 2.10; C 4.97 9.87 2.21; C 3.57 10.29 2.21; C 2.57 9.32 1.81; C 2.92 7.96 1.54; C 4.33 7.59 1.50"}}, {"copies": 3, "per_nm²": 2.7, "each_further_copy_eV": {"rev-vdW-DF2": -1.11, "r²SCAN+rVV10": -1.4, "optB88-vdW": -0.97, "RPBE": 0.92, "range": "2.32 eV, 211% of their mean size (0.43 eV without RPBE)", "signs": "differ, but only by RPBE's"}, "mean_of_all_copies_eV": {"rev-vdW-DF2": -1.99, "r²SCAN+rVV10": -2.31, "optB88-vdW": -1.82, "RPBE": -0.31}, "in_rev-vdW-DF2": {"copies_by_their_bonds": {"C to 1 Mo (×3); C to 2 Mo (×3)": 2, "C to 1 Mo (×4); C to 2 Mo; C to 3 Mo": 1}, "bonds_to_the_slab_Å": {"C–Mo": "2.16 to 2.69"}, "to_the_nearest_other_copy_Å": "2.91 to 3.01", "mean_bader_charge_e": -0.94, "work_function_eV": 3.61, "largest_move_of_a_slab_atom_Å": 0.17, "structure_Å": "C 5.67 8.57 2.20; C 4.73 7.53 1.89; C 5.14 6.20 1.60; C 6.55 5.88 1.65; C 7.48 6.86 2.16; C 7.09 8.25 2.10; C 2.76 11.56 2.19; C 1.41 12.08 2.13; C 0.36 11.20 1.65; C 0.59 9.81 1.43; C 1.95 9.35 1.38; C 3.01 10.16 1.98; C 0.47 5.70 2.34; C -0.52 4.71 2.31; C -0.12 3.42 1.78; C 1.19 2.95 2.23; C 2.19 3.93 2.33; C 1.79 5.27 1.92"}}, {"copies": 4, "per_nm²": 3.6, "each_further_copy_eV": {"rev-vdW-DF2": 0.18, "r²SCAN+rVV10": 0.07, "optB88-vdW": 0.39, "RPBE": 2.4, "range": "2.33 eV, 307% of their mean size (0.32 eV without RPBE)", "signs": "agree"}, "mean_of_all_copies_eV": {"rev-vdW-DF2": -1.45, "r²SCAN+rVV10": -1.72, "optB88-vdW": -1.27, "RPBE": 0.37}, "in_rev-vdW-DF2": {"copies_by_their_bonds": {"C to 1 Mo (×4); C to 2 Mo (×2)": 2, "C to 1 Mo (×2); C to 2 Mo": 1, "C to 1 Mo (×2); C to 3 Mo (×4); H to 1 Mo": 1}, "bonds_to_the_slab_Å": {"C–Mo": "2.09 to 2.68", "H–Mo": "2.13"}, "to_the_nearest_other_copy_Å": "2.70 to 3.28", "mean_bader_charge_e": -1.07, "work_function_eV": 3.36, "largest_move_of_a_slab_atom_Å": 0.24, "structure_Å": "C 4.85 7.27 1.86; C 5.53 6.01 1.69; C 6.96 5.95 2.00; C 7.67 7.12 2.33; C 7.03 8.40 2.17; C 5.57 8.47 2.21; C 1.78 11.48 2.33; C 0.44 11.62 1.95; C -0.26 10.55 1.25; C 0.41 9.28 1.09; C 1.86 9.27 1.22; C 2.56 10.29 2.00; C 0.74 5.75 2.38; C 0.07 5.01 3.37; C 0.54 3.77 3.81; C 1.79 3.32 3.39; C 2.51 3.98 2.38; C 1.94 5.18 1.75; C 7.90 0.29 1.10; C 8.93 1.39 0.82; C 8.46 2.74 1.22; C 7.08 3.01 0.74; C 6.07 1.93 1.08; C 6.68 0.76 1.74"}}], "denser_layers": "With 5 copies PET-MAD's relaxations left no such layer: two copies came within bonding distance (18 starts); a copy rose out of contact with the slab (14 starts). DFT didn't try that count. So the last row is where the search ended, and a real layer may saturate before or after it.", "whether_the_methods_agree_on_further_copies": {"margin_eV": 0.05, "on_each_member's_sign": {"agree": 3, "disagree": 1}, "on_each_pair's_order": {"agree": 5, "disagree": 0, "too_close_to_tell": 1}}, "run_times": ["a search for a fragment's layers with the learned potential PET-MAD (138 atoms): 1,839 s on 16 vCPUs (AMD EPYC).", "anneals by molecular dynamics, and relaxations with a learned potential, and not DFT, 4 runs (78 to 114 atoms): 96 to 122 s each on one shared H100.", "relaxations with a learned potential, and not DFT, 4 runs (78 to 114 atoms): 1 to 2 s each on one shared H100.", "rev-vdW-DF2 relaxation of a slab in our DFT code, 19 runs (66 to 114 atoms): 29 to 653 s each on 16 vCPUs (AMD EPYC).", "rev-vdW-DF2 single point on a slab in our DFT code, with a search for lower electronic states, 6 runs (66 to 114 atoms): 16 to 493 s each on 16 vCPUs (AMD EPYC).", "r²SCAN+rVV10 single point on a slab in our DFT code, with a search for lower electronic states, 5 runs (66 to 114 atoms): 117 to 279 s each on 16 vCPUs (AMD EPYC).", "optB88-vdW single point on a slab in our DFT code, with a search for lower electronic states, 5 runs (66 to 114 atoms): 36 to 111 s each on 16 vCPUs (AMD EPYC, Intel Xeon).", "RPBE single point on a slab in our DFT code, with a search for lower electronic states, 5 runs (66 to 114 atoms): 34 to 83 s each on 16 vCPUs (AMD EPYC)."]}